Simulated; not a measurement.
{"subject": "Segregation of Zr in place of Ir to the Σ5 (310)[001] symmetric tilt boundary of IrAl (CsCl type)", "series": ["Guests in place of Ir at the Σ5 (310)[001] symmetric tilt boundary of IrAl (CsCl type), in which the guest changes", "Zr in place of Ir at the grain boundaries of IrAl (CsCl type), in which the boundary changes"], "method": "Plane-wave PAW r²SCAN, at a cutoff of 570 eV, with no spin–orbit coupling, zero-point energy or entropy. The periodic cell has 156 sites and one guest for every 0.85 nm² of the boundary, 9.0 Å from its images. Its size is fixed, and its second boundary, whose atoms are held, is 12.8 Å away. The learned potential PET-MAD proposed forms at the boundary from 31 starts. r²SCAN relaxed 4 of those forms, mostly the likeliest to be lowest. The perfect crystal, in a cell of 128 sites, was searched likewise. Throughout, the perfect crystal included, the guest replaces one Ir atom. It may prefer another sort of site, which isn't compared here. A guest beside a vacancy wasn't tried, and a large one may lie lower there. Relaxations ran to 0.015 eV/Å, looser than the program's default, on 4 k-points with a Gaussian smearing of 0.25 eV. Each energy is a single point on 26 k-points, at a smearing of 0.15 eV, with a search for lower electronic states, extrapolated to no smearing. In those the program solves a few k-points and interpolates to the rest, which isn't its default, and the search's trials take a coarser mesh. The other cells' meshes are about as dense. The other methods are such single points on r²SCAN's lowest structures, scaled to their own volume of IrAl: PBEsol (330 eV, lengths × 0.9984) and RPBE (330 eV, lengths × 1.0128). Neighbours are an element's atoms up to 1.25 times as far as its nearest. A Bader charge is left out where the program warned that the basins are ill-defined. A segregation energy is a form's energy less that of the guest's lowest form in the perfect crystal, so a negative one means that the boundary binds it. The perfect crystal's lowest form was also relaxed in r²SCAN in a cell of 432 sites. That changes its lowest energy by -0.12 eV in r²SCAN, and the segregation energies count from there. PBEsol and RPBE take r²SCAN's change. Whether the guest would dissolve or precipitate isn't tested.", "known_errors": "In our tests on 6 cases in conducting compounds, twice the area moved the lowest segregation energy by 0.03 eV on average (3% of the mean size, and at most 0.05 eV), and the change in the work of separation by 0.02 eV on average (2% of the mean size, and at most 0.03 eV). Harder searches on other potentials found a form over 0.05 eV lower, in the bulk or at the boundary, in 1 of 20 random cases, and on the faces in 1 of 20. The wider cells were of NiAl, RuAl and TiN, the searches were in those, ZrN and TaN, and neither had a silicide or an antisite. Perfect IrAl is barely stable against vacancies, and in r²SCAN slightly unstable. ", "lab_check": "Too few measurements could be compared to pass or fail our segregation energies in conducting compounds. Against the only one, a loosely measured free energy in NiAl, r²SCAN bound the guest too strongly, by 438% of the measured size.", "clean_boundary": {"method": "r²SCAN", "crystal": "CsCl type", "sigma": 5, "disorientation_deg": 36.87, "energy_J_m2": 1.369, "excess_volume_A": 0.5, "work_of_separation_J_m2": 3.67, "roomiest_hole_radius_A": 2.25, "roomiest_hole_radius_in_the_bulk_A": 1.67, "repeat_in_coincidence_cells": 1, "found_by": "A search of 1,011 trials on interatomic potentials, ranked by the learned PET-MAD, varied the grains' slide, the boundary's number of atoms and its repeat, at the crystal's composition. r²SCAN relaxed the lowest candidates, and this is the lowest of those that ended soundly, or the simplest that ties with it."}, "in_the_perfect_crystal": [{"form": "in place of Ir", "r²SCAN": {"site_without_the_guest": {"neighbours": "8 Al at a mean 2.59 Å and 6 Ir at a mean 2.99 Å", "Voronoi_volume_A3": 13.4}, "guest_to_neighbours_A": {"Al": [2.69, 2.69, 2.69, 2.69, 2.69, 2.69, 2.69, 2.69], "Ir": [3.0, 3.0, 3.0, 3.0, 3.0, 3.0]}, "guest_Voronoi_volume_A3": 14.6, "largest_move_of_the_host_A": 0.1, "guest_Bader_charge_e": 0.84, "guest_Hirshfeld_moment_muB": 0.98}, "PBEsol": {"guest_Hirshfeld_moment_muB": 0.44}, "RPBE": {"guest_Hirshfeld_moment_muB": 0.72}}], "at_the_boundary": [{"form": "in place of Ir, on the plane (the roomiest site)", "such_places_per_nm2": 3.53, "r²SCAN": {"site_without_the_guest": {"neighbours": "8 Al at a mean 2.67 Å and 6 Ir at a mean 3.16 Å", "Voronoi_volume_A3": 15.3}, "guest_off_that_site_A": 0.46, "guest_to_neighbours_A": {"Al": [2.79, 2.79, 2.79, 2.79, 2.98, 2.98, 2.98, 2.99], "Ir": [2.81, 2.81, 3.0, 3.0, 3.33, 3.33]}, "guest_Voronoi_volume_A3": 17.3, "largest_move_of_the_host_A": 0.26, "guest_Bader_charge_e": 1.43, "guest_Hirshfeld_moment_muB": 0.0, "segregation_energy_eV": -2.83}, "PBEsol": {"guest_Hirshfeld_moment_muB": 0.0}, "RPBE": {"guest_Hirshfeld_moment_muB": 0.0}}, {"form": "in place of Ir, 1.3 Å from the plane", "such_places_per_nm2": 7.06, "r²SCAN": {"site_without_the_guest": {"neighbours": "6 Al at a mean 2.58 Å and 5 Ir at a mean 2.88 Å", "Voronoi_volume_A3": 14.6}, "guest_off_that_site_A": 0.44, "guest_to_neighbours_A": {"Ir": [2.42, 2.91, 2.91, 3.01], "Al": [2.77, 2.78, 2.89, 2.89, 2.94, 2.94]}, "guest_Voronoi_volume_A3": 17.2, "largest_move_of_the_host_A": 0.3, "guest_Bader_charge_e": 1.56, "guest_Hirshfeld_moment_muB": 0.0, "segregation_energy_eV": -2.17}}, {"form": "in place of Ir, 2.1 Å from the plane", "such_places_per_nm2": 7.06, "r²SCAN": {"site_without_the_guest": {"neighbours": "8 Al at a mean 2.62 Å and 5 Ir at a mean 2.99 Å", "Voronoi_volume_A3": 14.1}, "guest_off_that_site_A": 0.37, "guest_to_neighbours_A": {"Ir": [2.66, 2.96, 2.97, 3.15], "Al": [2.82, 2.82, 2.82, 2.83, 2.86, 2.86, 2.9, 2.9]}, "guest_Voronoi_volume_A3": 17.2, "largest_move_of_the_host_A": 0.39, "guest_Bader_charge_e": 1.37, "guest_Hirshfeld_moment_muB": 0.0, "segregation_energy_eV": -1.54}}, {"form": "in place of Ir, 3.1 Å from the plane (the tightest site)", "such_places_per_nm2": 7.06, "r²SCAN": {"site_without_the_guest": {"neighbours": "8 Al at a mean 2.60 Å and 6 Ir at a mean 3.02 Å", "Voronoi_volume_A3": 13.6}, "guest_to_neighbours_A": {"Ir": [2.66, 2.96, 2.96, 3.09, 3.15, 3.2], "Al": [2.71, 2.71, 2.74, 2.74, 2.76, 2.76, 2.86, 2.86]}, "guest_Voronoi_volume_A3": 15.3, "largest_move_of_the_host_A": 0.34, "guest_Hirshfeld_moment_muB": 0.0, "segregation_energy_eV": -0.43}}], "lowest_form": {"segregation_energy_eV": {"r²SCAN": -2.83, "PBEsol": -2.71, "RPBE": -2.56}, "agreement": "The methods agree on the sign. In r²SCAN, PBEsol and RPBE the boundary binds the guest. They span 0.27 eV, or 10% of the largest."}, "cohesion": {"method": "The cell is parted at the weakest cut that was found for the clean boundary (others may be as weak) by 13 Å of vacuum, with a dipole correction, and relaxed. The change in the work of separation is the guest's energy on the faces less that in its lowest form at the boundary (Rice and Wang's measure), so a positive one strengthens it and a negative one embrittles it. This is ideal brittle parting, with no plasticity, and it matters only as far as the guest gathers there. r²SCAN relaxed 3 of the potential's forms on the faces.", "lab_check": "Too few measurements could be compared to pass or fail our changes to cohesion in conducting compounds. r²SCAN had the right sign for 0 of 2 guests that mechanical tests find to strengthen NiAl's boundaries, or for 2 of 2 with the guest left where the cut finds it. No other compound was checked.", "with_the_guest_in_its_lowest_form_on_or_just_under_either_face": {"form": "0.6 Å beneath the outermost plane of a face that ends in Al, though open to the vacuum, with one Ir site left empty on the other face", "r²SCAN": {"site_without_the_guest": {"neighbours": "6 Al at a mean 2.53 Å and 4 Ir at a mean 2.97 Å"}, "guest_to_neighbours_A": {"Ir": [2.62, 2.62, 2.64, 2.64], "Al": [3.03, 3.13, 3.19]}, "largest_move_of_the_host_A": 0.2, "guest_Bader_charge_e": 1.62, "guest_Hirshfeld_moment_muB": 0.0, "change_in_work_function_eV": -0.74, "segregation_energy_eV": -3.8}, "PBEsol": {"guest_Hirshfeld_moment_muB": 0.0}, "RPBE": {"guest_Hirshfeld_moment_muB": 0.0}, "change_in_work_of_separation_eV_per_guest": {"r²SCAN": -0.97, "PBEsol": -0.91, "RPBE": -0.71}, "at_this_coverage": {"r²SCAN": {"J_m2": -0.18, "percent_of_the_clean_work": -5.0}}, "agreement": "The methods agree on the sign. In r²SCAN, PBEsol and RPBE it lowers the work of separation of the boundary. They span 0.26 eV, or 27% of the largest."}, "with_the_guest_left_where_that_cut_finds_it": "the same form"}, "structure": {"about": "The lowest form at the boundary, relaxed in r²SCAN, in Å, from the guest outwards. The boundary is normal to z.", "cell": [[8.981, 0.0, 0.0], [0.0, 9.467, 0.0], [0.0, 0.0, 25.613]], "atoms": "Zr 0.00 0.00 0.00; Al 1.59 0.66 -2.19; Al -1.59 0.67 2.19; Al 1.59 0.67 2.19; Al -1.59 0.66 -2.19; Ir 0.00 2.46 -1.35; Ir 0.00 2.46 1.35; Al 1.51 -2.22 1.31; Al -1.51 -2.22 1.31; Al 1.51 -2.22 -1.31; Al -1.51 -2.22 -1.31; Ir -2.96 -0.47 0.00; Ir 2.96 -0.46 0.00; Ir 0.00 -1.23 3.10; Ir 0.00 -1.23 -3.10; Ir 2.99 2.56 -1.30; Ir -2.99 2.56 -1.30; Ir 2.99 2.56 1.30; Ir -2.99 2.56 1.30; Ir 0.00 1.55 -4.12; Ir 0.00 1.55 4.12; Ir 3.01 -1.26 3.13; Ir -3.01 -1.26 3.13; Ir 3.01 -1.27 -3.13; Ir -3.01 -1.27 -3.13; Al 1.43 4.34 0.00; Al -1.43 4.34 0.00; Ir 0.00 -4.10 2.08; Ir 0.00 -4.11 -2.08; Al 1.49 3.46 -3.09; Al -1.49 3.46 -3.09; Al 1.49 3.46 3.09; Al -1.49 3.46 3.09; Al -4.49 0.62 1.93; Al -4.49 0.62 -1.94; Al 4.49 -2.20 1.30; Al 4.49 -2.20 -1.30; Al 1.49 -0.35 5.01; Al -1.49 -0.35 5.01; Al 1.49 -0.35 -5.02; Al -1.49 -0.35 -5.02; Ir 3.01 1.54 -4.10; Ir -3.01 1.54 -4.10; Ir 3.01 1.54 4.10; Ir -3.01 1.54 4.10; Al 1.48 -3.21 4.01; Al -1.49 -3.21 4.01; Al 1.48 -3.21 -4.01; Al -1.49 -3.21 -4.01; Ir 3.00 -4.12 2.11; Ir -3.00 -4.12 2.10; Ir 3.00 -4.12 -2.10; Ir -3.00 -4.12 -2.10; Al -4.49 4.42 0.00; Ir 0.00 -2.26 5.93; Ir 0.00 -2.26 -5.93; Al 4.49 3.43 -3.09; Al 4.49 3.44 3.09; Al 1.50 2.47 -5.96; Al -1.50 2.47 -5.95; Al 1.50 2.47 5.95; Al -1.50 2.47 5.95; Ir 0.00 4.38 -5.02; Ir 0.00 4.38 5.02; Al 4.49 -0.35 5.02; Al 4.49 -0.35 -5.02; Al 4.49 -3.23 4.01; Al 4.49 -3.23 -4.01; Ir 0.00 0.56 6.93; Ir 0.00 0.56 -6.93; Ir 2.99 -2.26 5.92; Ir -2.99 -2.26 5.92; Ir 2.99 -2.27 -5.93; Ir -2.99 -2.27 -5.93; Ir 2.99 4.37 -5.01; Ir -2.99 4.37 -5.01; Ir -2.99 4.37 5.01; Ir 2.99 4.37 5.01; Ir 2.99 0.56 6.93; Ir -2.99 0.56 6.93; Ir 2.99 0.56 -6.93; Ir -3.00 0.56 -6.93; Al 4.49 2.47 -5.97; Al 4.49 2.48 5.97; Al 1.49 -1.36 7.83; Al -1.50 -1.36 7.84; Al 1.49 -1.36 -7.84; Al -1.50 -1.36 -7.84; Al 1.49 -4.16 6.90; Al -1.50 -4.16 6.90; Al 1.49 -4.16 -6.91; Al -1.50 -4.16 -6.91; Ir 0.00 3.40 7.83; Ir 0.00 3.40 -7.83; Ir 2.99 3.40 7.84; Ir -2.99 3.40 7.83; Ir 2.99 3.40 -7.84; Ir -2.99 3.40 -7.84; Al 1.49 1.51 8.83; Al -1.50 1.51 8.83; Al 1.49 1.51 -8.83; Al -1.50 1.51 -8.83; Al 4.49 -1.36 7.83; Al 4.49 -1.36 -7.83; Al 4.49 -4.16 6.90; Al 4.49 -4.16 -6.90; Ir 0.00 -3.22 8.77; Ir 0.00 -3.23 -8.77; Ir 0.00 -0.46 9.74; Ir 0.00 -0.46 -9.74; Ir 2.99 -3.22 8.77; Ir -3.00 -3.23 8.77; Ir 2.99 -3.23 -8.77; Ir -3.00 -3.23 -8.77; Al 4.49 1.51 8.83; Al 4.49 1.51 -8.83; Ir 2.99 -0.46 9.73; Ir -3.00 -0.46 9.73; Ir 2.99 -0.46 -9.74; Ir -2.99 -0.46 -9.74; Al 1.49 4.33 9.73; Al -1.50 4.33 9.73; Al 1.49 4.33 -9.73; Al -1.50 4.33 -9.73; Ir 0.00 2.41 10.72; Ir 0.00 2.41 -10.73; Al 1.50 -2.34 10.85; Al -1.50 -2.34 10.85; Al 1.50 -2.34 -10.85; Al -1.50 -2.34 -10.85; Ir 2.99 2.41 10.72; Ir -2.99 2.41 10.72; Ir -2.99 2.41 -10.72; Ir 2.99 2.41 -10.72; Al 4.49 4.33 9.73; Al 4.49 4.33 -9.73; Al 1.50 0.51 11.51; Al -1.50 0.51 11.51; Al 1.50 0.51 -11.51; Al -1.50 0.51 -11.51; Al 4.49 -2.34 10.85; Al 4.49 -2.34 -10.85; Ir 0.00 -4.27 11.52; Ir 0.00 -4.27 -11.52; Al 4.49 0.51 11.51; Al 4.49 0.51 -11.51; Ir 2.99 -4.27 11.52; Ir -3.00 -4.27 11.52; Ir 2.99 -4.27 -11.52; Ir -3.00 -4.27 -11.52; Ir 0.00 -1.23 12.81; Ir 2.99 -1.23 12.81; Ir -3.00 -1.23 12.81; Al 1.50 3.34 12.81; Al -1.50 3.34 12.81; Al 4.49 3.34 12.81"}, "run_times": ["relaxations with the learned potential PET-MAD, which propose the guest's sites, 3 runs (128 to 156 atoms): 100 to 181 s each on 16 vCPUs (AMD EPYC, Intel Xeon).", "r²SCAN relaxation, 10 runs (128 to 156 atoms): 139 to 1,316 s each on 8 vCPUs (AMD EPYC, Intel Xeon, Intel Xeon 6975P-C).", "r²SCAN single point, with a search for lower electronic states, in the DFT code, 3 runs (128 to 156 atoms): 34 to 68 s each on one H200.", "r²SCAN single point, with a search for lower electronic states, in the DFT code, 3 runs (128 atoms): 322 to 891 s each on 16 vCPUs (AMD EPYC, Intel Xeon 6975P-C).", "PBEsol stresses of the perfect crystal, for its lattice, in the DFT code (2 atoms): 8 s on 16 vCPUs (AMD EPYC).", "PBEsol single point, with a search for lower electronic states, in the DFT code, 2 runs (128 to 156 atoms): 258 to 331 s each on 16 vCPUs (AMD EPYC).", "PBEsol single point, with a search for lower electronic states, in the DFT code (128 atoms): 16 s on one H200.", "RPBE stresses of the perfect crystal, for its lattice, in the DFT code (2 atoms): 8 s on 16 vCPUs (AMD EPYC).", "RPBE single point, with a search for lower electronic states, in the DFT code, 2 runs (128 to 156 atoms): 288 to 332 s each on 16 vCPUs (AMD EPYC, Intel Xeon).", "RPBE single point, with a search for lower electronic states, in the DFT code, 2 runs (128 to 156 atoms): 29 s each on one H200.", "r²SCAN single point, with a search for lower electronic states, in the DFT code, 8 runs (128 to 432 atoms): 31 to 101 s each on one H100.", "PBEsol single point, with a search for lower electronic states, in the DFT code, 3 runs (156 atoms): 20 to 30 s each on one H100.", "RPBE single point, with a search for lower electronic states, in the DFT code, 2 runs (156 atoms): 20 to 26 s each on one H100.", "r²SCAN relaxation (156 atoms): 204 s on 16 vCPUs (AMD EPYC).", "r²SCAN relaxation, 5 runs (156 to 432 atoms): 17 to 38 s each on one H100."]}